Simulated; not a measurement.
{"formula": "K2PdH6", "space_group": "Fm-3m", "property": "electric field gradients and quadrupole couplings", "method": {"name": "r²SCAN", "program": "dft", "known_error": "In our tests on 74 crystals, 83 quadrupole couplings of various elements lay typically 10% from the measured ones, and within 25% four times in five, though small ones can be far off."}, "notes": ["The gradients are for atoms at rest. Vzz is the tensor's principal value of largest size. A coupling is the size of eQVzz/h, for the isotope's tabulated quadrupole moment Q (Stone, IAEA, INDC(NDS)-0833, 2021).", "Our tests had no ²H.", "The remaining notes are on the crystal's structure and ground state.", "The gap in r²SCAN is typically 20 to 30% too narrow, by our tests."], "values": {"sites": {"K": {"Vzz_1e21_V_per_m2": 0.0}, "Pd": {"Vzz_1e21_V_per_m2": 0.0}, "H": {"Vzz_1e21_V_per_m2": 1.07, "asymmetry": 0.0, "Vzz_axis": "along ⟨100⟩ (towards a neighbouring Pd)", "isotope": "2H", "quadrupole_coupling_size_MHz": 0.074, "highest_NQR_line_MHz": 0.056}}}, "structure": {"cell": {"a": 8.133}, "sites": [["K", "8c", 0.25, 0.25, 0.25], ["Pd", "4a", 0, 0, 0], ["H", "24e", 0.2002, 0, 0]], "relaxed_in": "r²SCAN", "starting_structure": "a calculated one from the Alexandria database"}, "ground_state": {"method": "r²SCAN", "program": "dft", "energy_above_hull_meV_per_atom": 0, "magnetic_order": "none"}, "notes_on_the_results": {"notes": ["Among the atoms of H, Vzz lies along 3 different directions."]}, "run_times": {"this_property": ["r²SCAN single point with electric field gradients (9 atoms, 7×7×7 k-mesh): 5 s on 4 vCPUs (Intel Xeon)."]}}